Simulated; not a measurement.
{"formula": "Bi2CdS4", "space_group": "C2/m", "property": "the gap in a hybrid that is tuned to an exact condition in this crystal", "method": {"name": "an optimally tuned hybrid, starting from the crystal as relaxed in r²SCAN+rVV10", "program": "Our DFT code; Quantum ESPRESSO 7.5 and the patched development version 8.0dev_s227 for the tuning; Wannier90 4.0.3", "run_in": "an optimally tuned hybrid with spin–orbit coupling", "in_general": "It is a PBE-based variant of Wing et al.'s hybrid (arXiv:2012.03278). Exact exchange has a share 1/ε∞ at long range. At short range it is tuned until removing an electron from a valence Wannier function costs its level's depth. Elements beyond Ni bring spin–orbit coupling. On 16 simple solids' measured cells, ours missed measured gaps by 0.13 eV on average, 0.4 at worst, allowing for omitted zero-point motion. Quantum ESPRESSO gives the energies, Wannier90 the function, pydefect the images' term and our DFT code the bands. Our own scripts find the share and the function's level and spread, and take spin–orbit coupling and off-mesh edges from a simpler hybrid.", "caveats": ["With r²SCAN's permittivity in place of a hybrid's, this version's gaps lay 0.1 eV under the published method's on average in 16 solids, and 0.3 eV under at most."]}, "notes": ["The crystal as relaxed in r²SCAN+rVV10 was calculated, with no atom moved, in a hybrid based on PBE whose share of exact exchange changes smoothly with the distance between electrons, from one value to another, and is half-way at 1.3 Å. That distance, set by a range parameter of 0.2 per bohr, is held fixed. Quantum ESPRESSO and Wannier90 tuned the share, and our DFT code gave the bands.", "The share at short range was tuned on a Wannier function of the topmost isolated valence bands (12 per formula unit), the one whose mean level was highest in a first trial. Its centre is at S, and its spread is 2.95 Å².", "None of the solids behind this hybrid's stated error has an element beyond Ba, so its error here may be larger."], "values": {"band_gap_by_the_optimally_tuned_hybrid_in_eV": 1.54, "excess_of_the_least_direct_gap_over_the_band_gap_by_the_optimally_tuned_hybrid_in_eV": 0.18, "tuned_share_of_exact_exchange_at_short_range_in_%": 21.2, "spread_of_the_Wannier_function_that_it's_tuned_on_in_Å²": 2.95}, "structure": {"cell": {"a": 13.032, "b": 3.976, "c": 14.695, "beta": 116.31}, "sites": [["Bi", "4i", 0.2157, 0, 0.3683], ["Bi", "4i", 0.3485, 0, 0.1414], ["Cd", "2a", 0, 0, 0], ["Cd", "2c", 0, 0, 0.5], ["S", "4i", 0.0054, 0, 0.1762], ["S", "4i", 0.1761, 0, 0.6828], ["S", "4i", 0.3348, 0, 0.9573], ["S", "4i", 0.3933, 0, 0.5565]], "relaxed_in": "r²SCAN+rVV10", "starting_structure": "a calculated one from the Open Quantum Materials Database"}, "notes_on_the_results": {"notes": ["At long range the share is 9.8%, the inverse of the electronic permittivity, which by perturbation theory in r²SCAN is 10.2, the mean of the principal values 9.4, 9.7 and 11.6.", "In exact theory, taking an electron out of the highest filled level costs just that level's depth. A solid's bands are too spread out to show whether a hybrid obeys this, so it is asked of the function. In a cell of 70 atoms, with 0.17 eV added for the hole's periodic images, taking the electron out cost 0.02 eV more than the depth at a share of 20%, and 0.05 eV less than the depth at a share of 24%. A straight line through those gives the tuned share, 21.2%. An error of a tenth in the images' term would move that by 0.9 points.", "Band gap in the tuned hybrid, with spin–orbit coupling: 1.54 eV, indirect, from a point near k = (0.01, 0.19, 0.01) to a point near k = (0.71, 0, 0.02). The least direct gap is 1.72 eV, at a point near k = (0.67, 0, 0). Without the coupling the band gap is 1.99 eV. The change that the coupling makes was found on a coarser k-mesh. Here k is in the reciprocal axes of the conventional cell."]}, "run_times": {"this_calculation": ["Our DFT code, r²SCAN DFPT permittivity and Born charges with their ground state (14 atoms, 54 k-points, 225-point k-mesh for the density and further k-points of its own for the field's response): 62 s on 16 vCPUs (AMD EPYC).", "pydefect, image-charge correction: 2 s on 4 vCPUs (AMD EPYC).", "Our DFT code, PBE-based global hybrid single point with band energies, 2 runs (14 atoms): 2.6 min (36 k-points, bands at 12 k-points) and 2.9 min (15 k-points, bands at 14 k-points) on 16 vCPUs.", "Our DFT code, range-separated hybrid single point, 2 runs (14 atoms): 33 s (15 k-points) and 99 s (36 k-points) on 16 vCPUs (Intel Xeon).", "Our DFT code, r²SCAN+SOC single point with band energies (14 atoms, 25 k-points, with a search for the band edges over many further k-points): 19 s on 16 vCPUs (AMD EPYC).", "Our DFT code, PBE-based global hybrid+SOC single point with band energies (14 atoms, 15 k-points, bands at 4 k-points): 3.7 min on 32 vCPUs (Intel Xeon)."]}}